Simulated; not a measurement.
{"formula": "GeV4S8", "space_group": "F-43m", "property": "relaxed structure and formation energy", "method": {"name": "r²SCAN", "program": "dft", "known_error": "On compounds other than oxides and halides in our tests, it missed measured formation enthalpies by 0.06 eV per atom and volumes by 1.6% on average. Its competing phases and elements may have used any of our builds. Put on one zero, their energies agreed within 0.13 meV per atom in nine of ten, but about one magnetic run in fifty ended in another state."}, "notes": ["A learned potential took the relaxation's first steps, and DFT finished it. No distortion of lower symmetry was looked for, except any that an order of spins or orbitals brings, so the crystal may be unstable against one.", "The hull is built from a list of measured and predicted phases of these elements, in the same method. Most of those were relaxed by a learned potential and then loosely by DFT, which in a few left the potential's cell as it was.", "In our tests the cohesive energies of 22 transition metals missed by 0.4 eV per atom on average, and a compound carries its elements' errors in proportion.", "A label such as S1 counts that element's sites, in the structure's order.", "Its gap is called direct or indirect in the zone of the magnetic cell, which is twice as large as the crystal's primitive cell and folds its bands.", "r²SCAN can choose the wrong magnetic order, or give one to a crystal that really has none."], "caution": "Some of these results are doubtful; see the notes after them.", "values": {"formation_energy_eV_per_atom": -1.04, "energy_above_hull_meV_per_atom": 4, "cohesive_energy_eV_per_atom": 4.59, "band_gap_eV": 0.14, "gap_is_direct": false, "least_direct_gap_eV": 0.22, "density_g_per_cm3": 3.77, "volume_Å3_per_atom": 18.07, "magnetic_order": "antiferromagnetic", "kind_of_order_is_decided_in_this_method": false, "net_moment_μB_per_formula_unit": 0.0, "dimensions_of_bonding": 3, "is_polar": false, "nearest_neighbours_Å": {"Ge–S": 2.27, "V–S": 2.3}, "neighbours": {"Ge": "4 S at 2.27 Å [GeS₄ tetrahedron]", "V": "6 S (3 at 2.30 and 3 at 2.56 Å) and 3 V at 2.98 Å [VS₆ octahedron, uneven bonds, angles 78 to 99°]", "S1": "1 Ge at 2.27 Å and 3 V at 2.56 Å", "S2": "3 V at 2.30 Å"}, "lowest_mixture_of_other_formulas": [{"formula": "V5S8", "space_group": "C2/m", "share_of_atoms": 0.5, "formation_energy_eV_per_atom": -1.2, "structure_is_from": "the Materials Project"}, {"formula": "V3S4", "space_group": "C2/m", "share_of_atoms": 0.269, "formation_energy_eV_per_atom": -1.304, "structure_is_from": "the Materials Project"}, {"formula": "GeS2", "space_group": "P2_1/c", "share_of_atoms": 0.231, "formation_energy_eV_per_atom": -0.402, "structure_is_from": "the Materials Project"}], "energy_above_that_mixture_meV_per_atom": 4}, "measured": ["The measured Weiss temperature is −73 K, fitted from 250 to 400 K, from the magnetic susceptibility, on a single crystal (Widmann et al., arXiv:1610.05244, 2016).", "Another published value of the Weiss temperature is −44 K, fitted from 40 to 300 K, from the magnetic susceptibility, on a polycrystal (Warren et al., arXiv:1701.05539, 2017).", "The measured bulk modulus is 105 ± 4 GPa, at room temperature, by x-ray diffraction under pressure, on a powder (Wang et al., Chemistry of Materials, 2024).", "The measured pressure of the first change of structure is 34 GPa, to an orthorhombic structure, complete at 54 GPa, at room temperature, by x-ray diffraction, on a powder (Wang et al., Chemistry of Materials, 2024).", "The measured highest infrared-active phonon that isn't an LO mode is 455 cm⁻¹, at 100 K, by infrared reflectivity, on a single crystal (Reschke et al., arXiv:1704.08602, 2017).", "The measured static permittivity is 13.2, at terahertz frequencies, by far-infrared spectroscopy (quoted by Reschke et al., arXiv:1705.07055, 2017).", "Measured: band gap 0.3 eV (single crystal, dc resistivity).", "Measured: band gap 0.35 eV (cubic lacunar spinel, single crystal, 300 K, infrared reflectivity).", "Measured: density 3.932 g/cm³ (cubic, calculated from X-ray cell)."], "structure": {"cell": {"a": 9.794}, "sites": [["Ge", "4a", 0, 0, 0], ["V", "16e", 0.3925, 0.3925, 0.3925], ["S", "16e", 0.134, 0.134, 0.134], ["S", "16e", 0.626, 0.626, 0.626]], "relaxed_in": "r²SCAN", "before_relaxation": {"source": "a calculated one from the Materials Project", "space_group": "F-43m", "cell": {"a": 9.692}, "sites": [["Ge", "4a", 0, 0, 0], ["V", "16e", 0.3966, 0.3966, 0.3966], ["S", "16e", 0.1352, 0.1352, 0.1352], ["S", "16e", 0.6288, 0.6288, 0.6288]]}}, "notes_on_the_results": {"notes": ["Through its 4 S, Ge shares corners with 12 V. Through its 6 S, V shares edges with 6 V, and corners with 3 Ge.", "The formation energy is relative to diamond Ge, bcc V and orthorhombic S₈.", "No other structure of this formula was found to lie lower.", "The relaxed crystal is itself among the listed phases, one from the Materials Project, and the Materials Project or the COD lists a sample in its space group.", "The magnetic order is undecided, since the states that were compared may fill their orbitals differently.", "In its magnetic order, a distortion strains the crystal by up to 0.9% and shifts atoms by up to 0.03 Å, which is averaged out in the structure that is given. Before that averaging, V has 6 S at 2.28 to 2.56 Å.", "Calculated moments can open a gap as narrow as this crystal's in one that is really a metal, as r²SCAN's do in TaSe₂, though a real gap may also be wider."]}, "run_times": {"relaxation_and_ground_state": ["r²SCAN single point, 3 runs (13 atoms, spin-polarised): from 19 s (4×4×4 k-mesh) to 39 s (432 k-points) on 4 vCPUs (AMD EPYC), summing to 79 s.", "r²SCAN relaxation (13 atoms, 6×6×6 k-mesh, spin-polarised, 6 steps): 44 s on 16 vCPUs (AMD EPYC).", "r²SCAN single point, 2 runs (13 atoms, 6×6×6 k-mesh, light settings): 9 s and 22 s (spin-polarised) on 4 vCPUs (AMD EPYC).", "r²SCAN single point, 8 runs (spin-polarised): from 13 s (13 atoms, 6×6×6 k-mesh, light settings) to 23 s (26 atoms, 108 k-points) on 16 vCPUs, summing to 2.2 min.", "r²SCAN relaxation, 4 runs (spin-polarised): from 18 s (13 atoms, 5×5×5 k-mesh, 7 steps) to 40 s (26 atoms, 36 k-points, 8 steps) on 16 vCPUs (AMD EPYC), summing to 2.0 min.", "r²SCAN single point with band energies, 2 runs (26 atoms, 108 k-points, spin-polarised): 20 s (bands at 10 k-points) and 42 s (bands at 40 k-points) on 16 vCPUs (AMD EPYC).", "Together these used 1.7 vCPU-hours."]}}